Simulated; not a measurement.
{"formula": "Na2PbVCl6", "space_group": "R3", "property": "orbital make-up of the electronic states", "method": {"name": "r²SCAN+U+rVV10 (U = 1 eV on V), with Löwdin's projections of the states", "program": "our DFT code", "known_error": "In our tests on eleven compounds of Cr to Ni, VASP's U, which acts on other orbitals than our DFT code's, gave the d states 1 to 9 points more of the valence edge, in one made the lowest empty state another band's, and moved the d states' centre up by up to 0.4 eV and the anion's p down by up to 0.6 in the five where those were compared, while another choice of orbitals often changes a share by 10 to 60% of itself."}, "notes": ["Our DFT code projects the states on free atoms' orbitals, made orthogonal by Löwdin's method, and our own script averages over energy, so counts and shares are approximate.", "A shell's centre is the mean energy of the middle 80% of its filled states, over all its element's atoms, and its marks are the means around their 10% and 90% points. Its count includes its share of the bonds, so a formally empty shell has one too.", "Energies are from the valence-band top, and states are counted down to −17 eV. A shell may have gaps between its marks, so its centre is a mean and needn't be a level. Weight in a distant band can pull a mark far out, and the centre too.", "The U lowers the filled states of the shell that it acts on and raises the empty ones, so these figures depend on its size.", "The shares of the highest filled and the lowest empty state are means over any states that are degenerate with them. Those within 0.3 eV can differ, since a flatter band nearby can outweigh that state.", "The rest of the states lies in shells that aren't named, such as most elements' outer s, or in no orbital, as between the atoms. Most metals' empty p shells aren't projected on, so their neighbours' counts and shares take in part of that weight.", "These states are calculated without spin–orbit coupling, which would split Pb 6p.", "The remaining notes are on the crystal's structure and ground state.", "In our tests on five chlorides and bromides, the gap in r²SCAN with a U was up to 1.5 eV too narrow.", "With spin–orbit coupling a gap in r²SCAN+U+rVV10 is usually too narrow, so it needn't be nearer the real one than the gap without.", "r²SCAN+U+rVV10 can choose the wrong magnetic order, or give one to a crystal that really has none."], "caution": "The crystal's structure or ground state is in some doubt; see the notes after the results.", "values": {"filled_shells": {"Pb 6s": {"electrons_per_atom": 2.0, "centre_eV": -7.41, "lower_mark_eV": -9.0, "upper_mark_eV": -1.9}, "Pb 6p": {"electrons_per_atom": 1.2, "centre_eV": null, "lower_mark_eV": null, "upper_mark_eV": -3.1}, "V 3d": {"electrons_per_atom": 3.6, "centre_eV": -0.87, "lower_mark_eV": -4.1, "upper_mark_eV": -0.1}, "Cl 3p": {"electrons_per_atom": 5.6, "centre_eV": -3.4, "lower_mark_eV": -4.7, "upper_mark_eV": -2.4}}, "shares_within_0.3_eV_of_the_valence_band_top_percent": {"V 3d": 86, "Cl 3p": 11, "Pb 6p": 1, "the rest": 1}, "shares_within_0.3_eV_of_the_conduction_band_bottom_percent": {"V 3d": 48, "Pb 6p": 35, "Cl 3p": 7, "the rest": 10}, "shares_of_the_highest_filled_state_percent": {"V 3d": 82, "Cl 3p": 16, "Pb 6s": 2, "the rest": 1}, "shares_of_the_lowest_empty_state_percent": {"V 3d": 48, "Pb 6p": 36, "Cl 3p": 5, "the rest": 11}, "other_spins_edge_below_the_valence_band_top_eV": 1.73, "other_spins_edge_above_the_conduction_band_bottom_eV": 0.36, "top_and_bottom_have_opposite_spins": false}, "structure": {"cell": {"a": 6.842, "c": 18.42}, "sites": [["Na", "3a", 0, 0, 0], ["Na", "3a", 0, 0, 0.489], ["Pb", "3a", 0, 0, 0.1953], ["V", "3a", 0, 0, 0.6862], ["Cl", "9b", 0.0125, 0.3668, 0.4257], ["Cl", "9b", 0.0408, 0.6583, 0.268]], "relaxed_in": "r²SCAN+U+rVV10 (U = 1 eV on V)", "starting_structure": "a calculated one from the Alexandria database"}, "ground_state": {"method": "r²SCAN+U+rVV10", "program": "our DFT code", "energy_above_hull_meV_per_atom": 51, "magnetic_order": "ferromagnetic", "kind_of_order_is_decided_in_this_method": false}, "notes_on_the_results": {"notes": ["Part of Pb 6p lies far down, among the s bands, which pull its lower mark down to −15.6 eV, and can pull its centre too, which comes out at −5.91 eV, so neither is given as a value.", "The remaining notes are on the crystal's structure and ground state.", "The magnetic order is undecided, since the lowest states are too close to rank with confidence.", "The gap depends on the order: in r²SCAN+U+rVV10 and on the same k-points, another state, with opposed spins and no net moment, has a gap that is 0.20 eV wider."]}, "run_times": {"this_property": ["Our DFT code, r²SCAN+U+rVV10 single point with density of states (10 atoms, 5×5×5 k-mesh, 10×10×10 k-mesh for the density of states, spin-polarised): 82 s on 16 vCPUs (Intel Xeon)."]}}